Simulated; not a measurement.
{"formula": "CaAlAsO", "space_group": "P6_3mc", "property": "second-order optical susceptibility", "method": {"name": "r²SCAN perturbation theory to third order, for the electrons at low frequency with the ions held", "program": "The DFT code, with our own scripts for the figures over directions", "known_error": "In our tests on 17 crystals with gaps over 1.5 eV in r²SCAN, a main entry was typically 15% from the one measured with infrared light and at worst 3 times it, in NaNO₂, and small entries were far rougher."}, "notes": ["The response has local fields but no excitons, and keeps r²SCAN's own gap, which is about 2.5 eV on its k-mesh, though a mesh can miss the band edges.", "d is half of χ⁽²⁾, in Voigt's notation with x along a and z along c. Symmetry, and Kleinman's at low frequency, gives the entries that aren't listed, and all change sign in the inverted crystal.", "A powder's d is Kurtz and Perry's root mean square over orientations, which ignores phase matching. The largest d is a size, without its sign.", "Miller's ratio is the powder's d over the cube of the mean linear susceptibility.", "The remaining notes are on the crystal's structure and ground state.", "The gap in r²SCAN is typically 20 to 30% too narrow, by our tests."], "structure": {"cell": {"a": 3.898, "c": 11.277}, "sites": [["Ca", "2b", "1/3", "2/3", 0], ["Al", "2a", 0, 0, 0.2195], ["As", "2b", "1/3", "2/3", 0.3025], ["O", "2a", 0, 0, 0.0642]], "relaxed_in": "r²SCAN", "starting_structure": "a calculated one from the Alexandria database"}, "values": {"powder_d_pm_per_V": 3.47, "largest_d_with_pump_and_harmonic_polarised_alike_pm_per_V": 4.14, "light_polarised_for_that_d": "at θ = 48° from z, at any φ", "d_pm_per_V": {"d31": -3.08, "d33": -2.42}, "refractive_indices_for_light_polarised": {"across c": 2.527, "along c": 2.148}, "miller_ratio_pm_per_V": 0.031}, "ground_state": {"method": "r²SCAN", "program": "dft", "energy_above_hull_meV_per_atom": 44, "magnetic_order": "none"}, "run_times": {"this_property": ["r²SCAN DFPT Raman tensors and χ⁽²⁾ with their ground state (8 atoms, 72 k-points, 484-point k-mesh for the density and further k-points of its own for the field's response): 2.5 min on 16 vCPUs (AMD EPYC)."]}}